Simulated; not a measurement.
{"formula": "C15H13FO3S", "space_group": "P-1", "property": "relaxed structure and formation energy", "method": {"name": "r²SCAN+rVV10", "program": "dft", "known_error": "On molecular and organic crystals with hydrogen in our tests, none with a Hubbard U, it put 14 formation energies 0.1 eV per atom below their measured enthalpies, and made volumes 5% too small, on average. Its competing phases and elements may have used any of our builds. Put on one zero, their energies agreed within 0.13 meV per atom in nine of ten, but about one magnetic run in fifty ended in another state."}, "notes": ["The hull is built from a list of measured and predicted phases of these elements, in the same method. Most of those were relaxed by a learned potential and then loosely by DFT, which in a few left the potential's cell as it was.", "The formation energy leaves out zero-point energy, which matters with so much hydrogen.", "The cohesive energy is relative to free atoms, and not to free molecules.", "An organic compound can lie far above the hull and still keep, since its bonds change only over high barriers.", "The groups are judged by their atoms' distances, and leave out bonds to metals.", "A label such as C1 counts that element's sites, in the structure's order.", "The formation energy is relative to graphite, H₂ molecules, O₂ molecules, orthorhombic S₈ and F₂ molecules.", "Our list of phases has no other structure of this formula, so none was compared.", "In a crystal of molecules, the gap in r²SCAN+rVV10 was typically 35 to 45% narrower than by G₀W₀ in our tests."], "structure": {"cell": {"a": 5.453, "b": 8.438, "c": 14.111, "alpha": 81.82, "beta": 89.8, "gamma": 74}, "sites": [["C", "2i", 0.021, 0.2917, 0.3901], ["C", "2i", 0.0381, 0.1196, 0.6737], ["C", "2i", 0.0468, 0.6436, 0.1683], ["C", "2i", 0.0713, 0.1466, 0.349], ["C", "2i", 0.0843, 0.9608, 0.6338], ["C", "2i", 0.0986, 0.4941, 0.1319], ["C", "2i", 0.1808, 0.8429, 0.2589], ["C", "2i", 0.1843, 0.6744, 0.5505], ["C", "2i", 0.2306, 0.678, 0.2247], ["C", "2i", 0.2923, 0.9194, 0.5753], ["C", "2i", 0.3442, 0.7768, 0.5325], ["C", "2i", 0.3356, 0.3778, 0.1528], ["C", "2i", 0.4127, 0.7692, 0.9985], ["C", "2i", 0.4649, 0.5585, 0.2465], ["C", "2i", 0.481, 0.592, 0.7894], ["H", "2i", 0.0416, 0.5337, 0.9124], ["H", "2i", 0.1353, 0.2633, 0.8482], ["H", "2i", 0.1372, 0.3776, 0.3773], ["H", "2i", 0.1324, 0.9437, 0.1977], ["H", "2i", 0.2341, 0.1178, 0.3038], ["H", "2i", 0.2375, 0.7464, 0.9746], ["H", "2i", 0.2991, 0.685, 0.7727], ["H", "2i", 0.354, 0.8543, 0.2928], ["H", "2i", 0.3648, 0.8819, 0.0324], ["H", "2i", 0.4117, 1.0031, 0.5644], ["H", "2i", 0.3925, 0.4146, 0.7098], ["H", "2i", 0.5035, 0.744, 0.486], ["H", "2i", 0.4712, 0.3366, 0.9528], ["O", "2i", 0.1703, 0.214, 0.6532], ["O", "2i", 0.174, 0.1659, 0.07], ["O", "2i", 0.4229, 0.9404, 0.8304], ["S", "2i", 0.411, 0.1909, 0.1027], ["F", "2i", 0.2319, 0.5363, 0.509]], "relaxed_in": "r²SCAN+rVV10", "before_relaxation": {"source": "a measured one from the Crystallography Open Database", "space_group": "P-1", "cell": {"a": 5.524, "b": 8.553, "c": 14.614, "alpha": 82.58, "beta": 88.94, "gamma": 72.58}, "sites": [["C", "2i", 0.0192, 0.2874, 0.3894], ["C", "2i", 0.0357, 0.118, 0.6763], ["C", "2i", 0.0534, 0.6467, 0.1667], ["C", "2i", 0.0692, 0.144, 0.3476], ["C", "2i", 0.0823, 0.9609, 0.6351], ["C", "2i", 0.1071, 0.4974, 0.131], ["C", "2i", 0.1809, 0.843, 0.2565], ["C", "2i", 0.1822, 0.6784, 0.5513], ["C", "2i", 0.2322, 0.6778, 0.2224], ["C", "2i", 0.2861, 0.9196, 0.5758], ["C", "2i", 0.3378, 0.7779, 0.5327], ["C", "2i", 0.3413, 0.3789, 0.1516], ["C", "2i", 0.4021, 0.7745, 0.9945], ["C", "2i", 0.4631, 0.557, 0.2431], ["C", "2i", 0.4804, 0.5934, 0.792], ["H", "2i", 0.0142, 0.5236, 0.907], ["H", "2i", 0.106, 0.2719, 0.8468], ["H", "2i", 0.1206, 0.3597, 0.3774], ["H", "2i", 0.1419, 0.9303, 0.2027], ["H", "2i", 0.2075, 0.1171, 0.307], ["H", "2i", 0.2468, 0.7544, 0.9745], ["H", "2i", 0.3224, 0.6757, 0.7775], ["H", "2i", 0.3371, 0.8469, 0.2871], ["H", "2i", 0.3573, 0.8723, 0.0269], ["H", "2i", 0.3914, 0.9896, 0.5647], ["H", "2i", 0.4159, 0.4228, 0.7183], ["H", "2i", 0.4755, 0.7504, 0.4919], ["H", "2i", 0.4982, 0.3216, 0.964], ["O", "2i", 0.1665, 0.209, 0.6571], ["O", "2i", 0.1852, 0.1713, 0.0709], ["O", "2i", 0.4227, 0.9378, 0.8331], ["S", "2i", 0.4178, 0.1923, 0.1027], ["F", "2i", 0.2296, 0.5409, 0.5095]]}}, "values": {"formation_energy_eV_per_atom": -0.242, "energy_above_hull_meV_per_atom": 217, "cohesive_energy_eV_per_atom": 5.05, "band_gap_eV": 3.44, "gap_is_direct": false, "least_direct_gap_eV": 3.49, "density_g_per_cm3": 1.57, "volume_Å3_per_atom": 9.35, "magnetic_order": "none", "covalent_groups_of_non_metals_per_formula_unit": {"C15H13FO3S": 1}, "dimensions_of_bonding": 0, "is_polar": false, "nearest_neighbours_Å": {"C–H": 1.08, "C–O": 1.22, "C–F": 1.34, "C–C": 1.38, "O–S": 1.45}, "neighbours": {"C1, C3, C4, C6, C10, C11, C14 and C15": "1 H at 1.08 to 1.09 Å and 2 C at 1.38 to 1.40 Å (C–C–C 118 to 121°)", "C2": "1 O at 1.22 Å and 2 C at 1.48 and 1.52 Å", "C5 and C9": "3 C at 1.39 to 1.49 Å", "C7": "2 H at 1.09 and 1.10 Å (106° apart) and 2 C at 1.49 and 1.52 Å (C–C–C 115°)", "C8": "1 F at 1.34 Å and 2 C at 1.39 Å", "C12": "2 C at 1.39 Å (121° apart) and 1 S at 1.77 Å", "C13": "3 H at 1.09 Å and 1 S at 1.76 Å", "H1, H2, H3, H4, H5, H6, H7, H8, H9, H10, H11, H12 and H13": "1 C at 1.08 to 1.10 Å", "O1": "1 C at 1.22 Å", "O2 and O3": "1 S at 1.45 Å", "S": "2 O at 1.45 Å (118° apart) and 2 C at 1.76 and 1.77 Å", "F": "1 C at 1.34 Å"}, "lowest_mixture_of_other_formulas": [{"formula": "C", "share_of_atoms": 0.409}, {"formula": "CH4", "space_group": "I-43m", "share_of_atoms": 0.227, "formation_energy_eV_per_atom": -0.258, "structure_is_from": "the Materials Project"}, {"formula": "H2O", "space_group": "R-3", "share_of_atoms": 0.182, "formation_energy_eV_per_atom": -1.067, "structure_is_from": "the Materials Project"}, {"formula": "(H3O)F", "space_group": "Pnma", "share_of_atoms": 0.151, "formation_energy_eV_per_atom": -1.363, "structure_is_from": "the Materials Project"}, {"formula": "S", "share_of_atoms": 0.03}], "energy_above_that_mixture_meV_per_atom": 217}, "measured": ["Measured at 173 K: a = 5.524 Å, b = 8.553 Å, c = 14.614 Å, α = 82.58°, β = 88.94° and γ = 72.58° (Laube et al., RSC Advances, 2014; COD 7217737). The relaxed volume is 5.5% smaller. In the measured cell, the relaxed fractional coordinates put every atom but H within 0.09 Å of its measured place, and every H within 0.23 Å. A measured place of H is often rough, above all where it was found with X-rays, which hardly see H and put it too near the atom that it is bonded to."], "notes_on_the_results": {"notes": ["DFT reaches this structure both by itself and after a learned potential has taken the relaxation's first steps. No distortion of lower symmetry was looked for, except any that an order of spins or orbitals brings, so the crystal may be unstable against one.", "Its volume ends 5% smaller than in the measured structure from which it began. The calculation leaves out thermal and zero-point expansion.", "The strongest bonds, judged by their lengths, form separate C₁₅H₁₃O₃SF groups, and the shortest contact between those is H–H at 2.06 Å. Between atoms other than H it is F–F at 2.78 Å.", "No moments survive from a start with parallel spins.", "The band gap is indirect, from a point near k = (0.06, −0.11, 0.21) to the zone-boundary point k = (0.5, 0.5, 0). The least direct gap lies at the zone-boundary point k = (0.5, 0, −0.5). Here k is in the reciprocal axes of the conventional cell."]}, "run_times": {"relaxation_and_ground_state": ["The learned potential PET-MAD, first guess at the structure, which DFT may not use (66 atoms): 35 s on 4 vCPUs (AMD EPYC).", "r²SCAN+rVV10 single point, 2 runs (66 atoms, spin-polarised): 19 s (16 k-points) and 30 s (18 k-points) on 16 vCPUs (Intel Xeon).", "r²SCAN+rVV10 relaxation, 4 runs (66 atoms): from 10 s (20 k-points, 2 steps) to 38 s (18 k-points, 14 steps) on 16 vCPUs (Intel Xeon), summing to 1.8 min.", "r²SCAN+rVV10 single point with band energies, 2 runs (66 atoms, 20 k-points): 23 s (bands at 29 k-points) and 29 s (bands at 54 k-points) on 16 vCPUs (Intel Xeon).", "Together these used 58 vCPU-minutes."]}}